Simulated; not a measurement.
{"formula": "Mn4GaSiC2", "space_group": "P-6m2", "property": "electric field gradients and quadrupole couplings", "method": {"name": "r²SCAN", "program": "dft", "known_error": "In our tests on 74 crystals, none a known magnet or with a U, 83 quadrupole couplings lay typically 10% from the measured ones, but small ones can be far off, and in four salts with nearly degenerate d orbitals Fe's Mössbauer splittings were mostly 1.6 to 3 times too large."}, "notes": ["The gradients are for atoms at rest. Vzz is the tensor's principal value of largest size. A coupling is the size of eQVzz/h, for the isotope's tabulated quadrupole moment Q (Stone, IAEA, INDC(NDS)-0833, 2021). A site's number counts its element's sites in the structure's order.", "The gradients are those of the magnetic state, whose order, uneven filling of the orbitals or slight distortion can give a site a gradient or an asymmetry that the structure's symmetry forbids. Where it makes a site's atoms differ, the largest is given. An NQR line leaves out the hyperfine field of that order, which would split it.", "The remaining notes are on the crystal's structure and ground state.", "r²SCAN can give a metal moments that are too large, or that the real one lacks, and can choose the wrong order."], "caution": "Some of these results are doubtful; see the notes after them.", "structure": {"cell": {"a": 2.853, "c": 12.311}, "sites": [["Mn", "2g", 0, 0, 0.3455], ["Mn", "2h", "1/3", "2/3", 0.1679], ["Ga", "1a", 0, 0, 0], ["Si", "1d", "1/3", "2/3", 0.5], ["C", "2i", "2/3", "1/3", 0.2541]], "relaxed_in": "r²SCAN", "starting_structure": "a calculated one from the Open Quantum Materials Database"}, "values": {"sites": {"Mn1": {"Vzz_1e21_V_per_m2": -2.37, "asymmetry": 0.0, "isotope": "55Mn", "quadrupole_coupling_size_MHz": 18.9, "highest_NQR_line_MHz": 5.67}, "Mn2": {"Vzz_1e21_V_per_m2": -0.55, "asymmetry": 0.0, "isotope": "55Mn", "quadrupole_coupling_size_MHz": 4.39, "highest_NQR_line_MHz": 1.32}, "Ga": {"Vzz_1e21_V_per_m2": -9.53, "asymmetry": 0.0, "Vzz_axis": "along c", "isotope": "69Ga", "quadrupole_coupling_size_MHz": 39.4, "highest_NQR_line_MHz": 19.7}, "Si": {"Vzz_1e21_V_per_m2": -6.25, "asymmetry": 0.0}, "C": {"Vzz_1e21_V_per_m2": 0.41, "asymmetry": 0.0}}}, "ground_state": {"method": "r²SCAN", "program": "dft", "energy_above_hull_meV_per_atom": 82, "magnetic_order": "antiferromagnetic"}, "notes_on_the_results": {"notes": ["By Löwdin's projections, Ga's p orbital along the axis of Vzz holds 1.00 electrons, and the two across it 0.71 each on average. These counts move charge from anions to cations, so they compare only between sites with like neighbours, and to about 0.03 electron. In our tests such counts followed large changes of a gradient, but not always those of about 10%.", "At Mn1, Mn2, Si and C, a coarser mesh of k-points may change the gradient by up to a quarter, or by 0.04 × 10²¹ V/m² where it is small.", "The remaining notes are on the crystal's structure and ground state.", "Against the structure on which the magnetic orders were first compared, the lowest one's relaxation strains the crystal by up to 1.8%."]}, "run_times": {"this_property": ["r²SCAN single point with electric field gradients, 2 runs (8 atoms, spin-polarised): 45 s (2,904 k-points) and 78 s (5,887 k-points) on 16 vCPUs (AMD EPYC).", "r²SCAN single point (8 atoms, 1,156 k-points, spin-polarised): 21 s on 16 vCPUs (AMD EPYC).", "Together these used 38 vCPU-minutes."]}}